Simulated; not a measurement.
{"formula": "Sc5Co2In2Ga", "space_group": "P4/mbm", "property": "magnetic ordering temperature, exchange couplings and magnons", "method": {"name": "r²SCAN linear response, with a classical Monte Carlo", "program": "The DFT code and UppASD 6.0.2"}, "notes": ["The spins are turned slightly, with all the electrons free to relax, and the energy is mapped on E = −Σ J e·e over pairs of unit vectors, so a positive J favours parallel spins.", "The model leaves out anisotropy, which can hold a collinear order against a small gain.", "The Curie–Weiss temperature is much rougher than an ordering temperature, and can have the wrong sign where couplings compete.", "A coupling's neighbours are the number of such pairs that an atom of its first site has, on average.", "An element's sites are numbered as they come in the structure.", "The remaining notes are on the crystal's structure and ground state.", "r²SCAN puts the magnetic metals Cr, Fe and Co too low in energy beside many of their compounds, so one that has been made can seem unstable, most of all where that element is among its competing phases.", "r²SCAN can give a metal moments that are too large, or that the real one lacks, and can choose the wrong order."], "caution": "Some of these results are doubtful; see the notes after them.", "values": {"neel_temperature_K": null, "mean_field_temperature_K": null, "curie_weiss_temperature_K": 294, "model_keeps_the_order": false, "magnon_bandwidth_meV": null, "mean_spins_by_hirshfeld_partitioning_μB": {"Co": 0.65}, "chief_couplings": [{"pair": "Co–Co", "distance_Å": 3.23, "neighbours": 2, "spins": "parallel", "J_meV": 23.8}, {"pair": "Co–Co", "distance_Å": 4.06, "neighbours": 1, "spins": "parallel", "J_meV": 4.1}, {"pair": "Co–Co", "distance_Å": 5.18, "neighbours": 2, "spins": "parallel", "J_meV": 1.1}, {"pair": "Co–Co", "distance_Å": 6.09, "neighbours": 4, "spins": "opposed", "J_meV": -0.7}, {"pair": "Co–Co", "distance_Å": 6.45, "neighbours": 2, "spins": "parallel", "J_meV": 9.0}, {"pair": "Co–Co", "distance_Å": 9.68, "neighbours": 2, "spins": "parallel", "J_meV": 2.6}]}, "structure": {"cell": {"a": 10.982, "c": 3.227}, "sites": [["Sc", "2c", 0, 0.5, 0.5], ["Sc", "8j", 0.073, 0.2047, 0.5], ["Co", "4g", 0.3694, 0.8694, 0], ["In", "4g", 0.173, 0.673, 0], ["Ga", "2a", 0, 0, 0]], "relaxed_in": "r²SCAN", "starting_structure": "a calculated one from the Alexandria database"}, "ground_state": {"method": "r²SCAN", "program": "dft", "energy_above_hull_meV_per_atom": 119, "magnetic_order": "antiferromagnetic", "kind_of_order_is_decided_in_this_method": false}, "notes_on_the_results": {"notes": ["In this calculation it is a metal. The moments on Sc1 (0.21 μB) and Sc2 (0.20 μB) count as induced, and not as spins. Induced moments are by Hirshfeld's partitioning. The spins of Co are given the atoms' own moments, by Hirshfeld's partitioning, since the DFT code's figure for the moment that turns with each is much smaller, or of the other sign. The magnons depend on that choice, and are rough.", "All of one atom's couplings add up to: Co +77.5 meV. In such a sum each counts as positive where it favours this order. The model fades them out between 12 and 24 Å, and each sum is of the faded ones, though the chief couplings are given whole. In the model, parallel spins lie 0.76 meV per spin above this order, with the structure held.", "Cooled in UppASD, the model ends in a spiral or canted state, 0.48 meV per spin below this order. That gain is 1.2% of the cooled state's energy. In that state the Co–Co pairs at 6.09 Å that are opposed in this order have a mean cosine of −0.12, and the Co–Co pairs at 8.61 Å that are parallel in this order have a mean cosine of −0.68.", "In a classical Monte Carlo (UppASD) the cooled state orders at 49 K, against 304 K in mean field. Since that state isn't the collinear order that was calculated, neither of its temperatures is given as a value. Its couplings of over a twentieth of the strongest join the spins only into chains. The Monte Carlo's figure then rests on what little holds the order together, and on the shape of the sample that was simulated, so it isn't given as a value. Whether and where the real crystal orders would also depend on quantum fluctuations and on the anisotropy, which is left out.", "The response is on a k-mesh of 256 points, with a smearing of 0.1 eV.", "A metal's distant couplings converge slowly. In our test on 142 metals of up to 16 atoms, by the force theorem, a k-mesh 1.5 times as fine, with the couplings faded out by 36 Å, changed the mean-field temperature by a median 1%. It changed those stiffnesses and magnon speeds that we would give as values by a median 3%, and one in ten by over 14%, and it reversed the order's stability against small turns in 9 of the metals.", "The remaining notes are on the crystal's structure and ground state.", "The magnetic order is undecided, since the lowest states are too close to rank with confidence."]}, "run_times": {"this_property": ["r²SCAN single point (20 atoms, 40 k-points, spin-polarised, light settings): 44 s on 4 vCPUs (Intel Xeon).", "r²SCAN single point with exchange couplings (20 atoms, 256 k-points, spin-polarised): 7.3 min on 16 vCPUs (Intel Xeon).", "UppASD, classical Heisenberg Monte Carlo temperature scan with the model's ground state (4 spins and 1,158 couplings per cell, supercells of some thousands of spins): 8.1 min on 2 vCPUs (AMD EPYC).", "Together these used 2.3 vCPU-hours."]}}